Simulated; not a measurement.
{"formula": "TlMo3Te3", "space_group": "P6_3/m", "property": "Bader charges", "method": {"name": "r²SCAN+rVV10, with Bader's analysis of the density", "program": "our DFT code", "known_error": "In our tests on over 100 crystals, our DFT code's and VASP's mean charges of an element differed by 0.01 e in the median, and by about 0.3 e at most, in perchlorates, where our DFT code's match a calculation with all the electrons."}, "notes": ["A Bader charge is not an oxidation state: in a salt it's usually smaller, and in an alloy it also counts how the atoms share the space.", "Our own script averages the atoms' charges, and gives any maximum of the density on a bond between two like atoms of a non-metal or metalloid to those atoms.", "Electrons between the atoms, as in an electride, count as an atom's unless the density has a maximum there.", "The values leave out spin–orbit coupling."], "values": {"mean_charges_e": {"Tl": 0.52, "Mo": 0.47, "Te": -0.64}, "mean_basin_volumes_Å3": {"Tl": 29.7, "Mo": 15.3, "Te": 35.0}}, "structure": {"cell": {"a": 9.542, "c": 4.582}, "sites": [["Tl", "2c", "1/3", "2/3", 0.25], ["Mo", "6h", 0.029, 0.1719, 0.25], ["Te", "6h", 0.3686, 0.3062, 0.25]], "relaxed_in": "r²SCAN+rVV10", "starting_structure": "a measured one from the Crystallography Open Database"}, "ground_state": {"method": "r²SCAN+rVV10", "program": "our DFT code", "energy_above_hull_meV_per_atom": 0, "magnetic_order": "none"}, "notes_on_the_results": {"notes": ["The remaining notes are on the crystal's structure and ground state.", "An estimate puts this formula's other structure higher. It rests on a stored DFT result in our DFT code's r²SCAN, shifted by a fit to the scale of our DFT code's r²SCAN+rVV10. Only the shift depends on a structure that a learned potential relaxed."]}, "run_times": {"this_property": ["Our DFT code, r²SCAN+rVV10 single point with Bader charges (14 atoms, 297 k-points): 12 s on 16 vCPUs (AMD EPYC)."]}}